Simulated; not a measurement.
{"material": "amorphous SiO₂/largely crystalline HfO₂ with an oxide layer of 50% In and 50% Sr", "family": "dipole layers between amorphous silica and largely crystalline hafnia", "design": {"dopant": "Sr", "codopant": "In", "share": 50}, "added_cations_1e14_per_cm2": {"In": 3.63, "Sr": 3.63}, "method": "Learned potentials made this structure. NEP89 quenched the two films, and PET-MAD relaxed them, and then, with every mass set to 25 u, melted the middle of the stack at 5000 K, held it at 3200 K for 4.5 ps, cooled it to 1400 K in 9 ps and then to 100 K, and relaxed it. r²SCAN at 500 eV (PAW, Γ point, dipole correction) then relaxed it for up to 12 steps, towards 0.12 eV/Å. Atoms tagged 0 stayed where the potentials put them, and those tagged 2 moved as one body. The undoped stacks' and crystalline oxides' values were calculated beforehand in the DFT code, with the same PAW files. A threshold shift is the vacuum step of a blank, which is the same stack with a layer of HfO₂, less this stack's.", "check_against_measurements": "This method missed its check: for six elements, differences between mean shifts were 0.32 V off, where 0.25 was allowed and predicting no change gives 0.44. That supports a large change's direction, and not its size. The other quantities are unchecked. No measured shift was compared for In. Measured with Sr alone, in other stacks: the most negative of five caps of unknown dose (Kirsch et al., Applied Physics Letters, 2008), whose shifts were 0.25 to 0.6 V in size (Sivasubramani et al., VLSI Symposium 2007).", "limits": "There is no silicon channel, gate metal or fixed charge, and the layer was put at the interface by hand. The potentials have no explicit long-range electrostatics. PET-MAD's energies favour large dipoles more than r²SCAN's do, so it probably exaggerates differences between layers. The slab's free faces can set its gap. The melt's height is fixed by an assumed volume for each oxide, which the added thickness mostly repeats.", "note": "This is one small glass. Its step scatters from glass to glass by 0.6 to 1.2 V, depending on the layer, so only the mean of many is a prediction. A state's shares are as the DFT code divides it among the atoms, and another division would give other shares.", "zero_of_the_shifts": "The blank only adds HfO₂ to HfO₂, which should shift nothing, yet its vacuum step lies 0.26 ± 0.05 V from that of the stack with no layer, for an unknown cause. So the zero of these shifts is unsure by about that much, and those from the blank were mostly more negative than the measured ones.", "threshold_shift_of_all_cells_V": {"mean": -0.814, "standard_error": 0.07, "cells": 127, "mean_from_the_stack_with_no_layer": -0.549}, "r2SCAN": {"vacuum_step_hafnia_less_silica_eV": -0.648, "slab_gap_eV": 3.442, "highest_filled_state_shares": {"Si": 0.0, "O": 0.94, "Hf": 0.06, "In": 0.0, "Sr": 0.0}, "lowest_empty_state_shares": {"Si": 0.04, "O": 0.58, "Hf": 0.06, "In": 0.28, "Sr": 0.04}, "threshold_shift_V": -0.593, "largest_force_left_eV_per_angstrom": 0.113, "dopants": {"In": {"effective_coordination_number": 4.36, "oxygen_bond_angstrom": 2.094, "share_of_its_oxygens_on_Si": 0.47, "share_of_its_oxygens_on_Hf": 0.53}, "Sr": {"effective_coordination_number": 5.12, "oxygen_bond_angstrom": 2.533, "share_of_its_oxygens_on_Si": 0.58, "share_of_its_oxygens_on_Hf": 0.47}}, "Si_O_Si_bridges": 42, "oxygens_on_one_Si": 12, "O_O_bonds": 0}, "structure_from_the_learned_potentials": {"cell_angstrom": [10.5, 10.5, 29.0], "elements": "Si Si O O O O Si Si O Si Si Si O O Si O O O O O Si Si Si O Si Si O O Si Si O Si O O O O O Si Si O O O O O O O O O O O Si O Si O O O Si O O O Si O O O O O O O O Si Si O O O O O Hf Hf Hf O O O Hf O O O O O Hf O Hf O Hf O O O O Hf O O Hf O Hf Hf Hf O O Hf Hf O Hf O O O O O Hf O O O O O Hf Hf Hf O Hf O Hf O O O O O O Hf O O O O O Hf O Hf O O O In Sr O Sr In O O In O Sr O O O Sr In", "tags": "111011101000100000101010100111110001000011100110010010100101111001100101112111111212122221212121122212221112112222121112212121122211112222221121111111111111111111", "positions_angstrom": [[1.531, 0.524, 12.198], [8.041, 1.155, 9.156], [1.824, 5.664, 9.5], [2.651, 1.291, 7.186], [2.812, 0.765, 13.112], [6.328, 0.339, 15.458], [4.203, 7.796, 12.239], [8.625, 1.405, 6.077], [5.806, 8.087, 12.274], [2.862, 2.906, 7.117], [1.826, 6.92, 8.47], [10.411, 3.842, 6.027], [6.0, 5.771, 13.925], [6.499, 3.457, 7.35], [7.624, 4.631, 7.394], [4.256, 3.054, 6.195], [7.015, 5.874, 6.57], [8.949, 10.359, 5.654], [8.068, 9.354, 11.9], [7.37, 8.236, 5.528], [7.113, 1.674, 14.894], [3.783, 0.12, 7.224], [2.133, 4.093, 9.719], [3.461, 9.398, 6.193], [7.306, 7.981, 11.643], [7.291, 8.768, 8.735], [8.755, 1.414, 7.72], [8.249, 4.437, 13.781], [7.167, 5.326, 12.935], [7.728, 3.919, 10.276], [8.522, 1.202, 14.215], [2.876, 5.042, 12.443], [2.096, 7.242, 5.323], [6.136, 8.044, 7.845], [7.091, 1.838, 5.591], [3.806, 6.268, 11.891], [9.135, 4.276, 6.94], [0.604, 6.722, 5.811], [6.324, 7.329, 6.381], [3.176, 3.6, 8.575], [0.516, 1.806, 11.993], [0.664, 9.902, 13.098], [7.168, 2.423, 9.774], [7.843, 4.937, 8.958], [9.776, 2.42, 5.445], [7.33, 7.843, 10.034], [1.686, 8.326, 9.278], [1.421, 3.504, 6.61], [3.222, 7.095, 7.646], [9.192, 3.607, 10.921], [3.409, 7.758, 6.168], [8.639, 8.682, 7.776], [8.586, 4.356, 15.372], [4.869, 7.239, 5.659], [3.675, 8.723, 11.018], [10.0, 7.893, 5.546], [8.78, 8.806, 6.127], [1.918, 0.062, 10.659], [7.026, 10.352, 8.983], [6.792, 4.44, 11.527], [10.248, 2.396, 10.679], [1.402, 5.494, 12.867], [0.867, 3.073, 9.695], [5.224, 0.85, 6.999], [3.758, 9.966, 8.685], [10.2, 4.127, 15.489], [2.887, 3.957, 11.156], [0.204, 5.249, 5.19], [0.657, 6.54, 7.428], [2.767, 9.4, 9.878], [5.748, 2.313, 6.478], [9.374, 1.124, 10.115], [8.828, 7.615, 17.883], [6.419, 2.485, 20.162], [7.988, 2.492, 23.804], [6.29, 4.232, 18.054], [7.686, 5.927, 18.216], [5.193, 4.238, 19.722], [10.027, 7.831, 19.673], [5.825, 9.458, 20.0], [9.029, 2.503, 19.98], [2.738, 5.997, 23.798], [2.228, 6.153, 18.309], [10.43, 2.495, 23.747], [0.727, 7.373, 15.006], [7.99, 5.991, 23.799], [2.732, 9.496, 23.802], [10.384, 7.748, 21.791], [9.135, 7.744, 23.377], [6.061, 7.219, 17.78], [6.548, 9.492, 22.277], [1.02, 0.94, 18.1], [9.136, 0.741, 23.379], [3.887, 5.668, 19.304], [7.661, 4.239, 21.988], [3.497, 4.167, 13.64], [3.31, 8.036, 18.637], [3.882, 0.743, 23.377], [5.134, 0.742, 21.792], [7.663, 0.74, 21.991], [2.35, 2.423, 18.506], [5.135, 7.741, 21.79], [3.882, 7.745, 23.374], [3.884, 4.244, 23.379], [10.044, 0.718, 19.637], [9.032, 9.516, 19.896], [8.914, 4.174, 18.112], [1.299, 5.997, 22.271], [9.905, 8.14, 16.263], [6.355, 6.001, 20.115], [6.548, 5.991, 22.276], [7.662, 7.744, 21.989], [5.134, 4.243, 21.794], [10.386, 0.743, 21.791], [1.094, 9.498, 19.954], [10.431, 5.996, 23.744], [5.102, 7.618, 19.46], [0.848, 7.723, 17.944], [3.345, 2.483, 16.716], [2.412, 7.748, 21.983], [2.413, 0.747, 21.986], [3.466, 0.382, 18.649], [6.547, 2.489, 22.277], [7.698, 2.521, 18.382], [1.296, 9.497, 22.272], [9.028, 6.005, 19.828], [5.108, 0.837, 19.679], [10.426, 9.497, 23.747], [1.299, 2.496, 22.274], [2.737, 2.496, 23.803], [1.059, 2.48, 20.183], [3.248, 9.699, 16.234], [1.064, 6.049, 20.09], [5.997, 1.314, 17.968], [5.173, 9.492, 23.745], [9.135, 4.241, 23.375], [5.179, 2.492, 23.751], [5.181, 5.996, 23.75], [7.984, 9.493, 23.81], [2.413, 4.246, 21.988], [7.838, 2.884, 15.961], [10.242, 4.243, 19.683], [10.385, 4.242, 21.789], [2.01, 9.554, 18.0], [0.582, 9.75, 16.211], [1.322, 4.197, 18.272], [7.942, 6.649, 12.316], [1.3, 5.37, 14.898], [10.296, 1.642, 16.025], [8.91, 1.038, 17.9], [4.814, 4.358, 15.62], [4.554, 0.817, 16.463], [3.7, 8.194, 13.719], [2.691, 5.687, 16.411], [9.104, 9.886, 13.48], [7.998, 5.661, 16.134], [6.134, 7.962, 15.218], [5.957, 2.527, 14.191], [8.493, 8.674, 15.012], [3.892, 2.687, 19.73], [4.507, 2.351, 12.368], [2.069, 9.096, 14.585]]}, "structure_after_r2SCAN": {"cell_angstrom": [10.5, 10.5, 29.0], "elements": "Si Si O O O O Si Si O Si Si Si O O Si O O O O O Si Si Si O Si Si O O Si Si O Si O O O O O Si Si O O O O O O O O O O O Si O Si O O O Si O O O Si O O O O O O O O Si Si O O O O O Hf Hf Hf O O O Hf O O O O O Hf O Hf O Hf O O O O Hf O O Hf O Hf Hf Hf O O Hf Hf O Hf O O O O O Hf O O O O O Hf Hf Hf O Hf O Hf O O O O O O Hf O O O O O Hf O Hf O O O In Sr O Sr In O O In O Sr O O O Sr In", "tags": "111011101000100000101010100111110001000011100110010010100101111001100101112111111212122221212121122212221112112222121112212121122211112222221121111111111111111111", "positions_angstrom": [[1.7, 0.599, 12.123], [8.068, 1.15, 9.169], [1.843, 5.672, 9.504], [2.651, 1.291, 7.186], [3.021, 0.9, 12.952], [6.708, 0.493, 15.206], [4.407, 7.798, 12.136], [8.625, 1.405, 6.077], [5.985, 8.203, 12.19], [2.862, 2.906, 7.117], [1.826, 6.92, 8.47], [10.411, 3.842, 6.027], [6.322, 5.907, 13.906], [6.499, 3.457, 7.35], [7.624, 4.631, 7.394], [4.256, 3.054, 6.195], [7.015, 5.874, 6.57], [8.949, 10.359, 5.654], [8.247, 9.432, 11.782], [7.37, 8.236, 5.528], [7.482, 1.859, 14.691], [3.783, 0.12, 7.224], [2.178, 4.109, 9.73], [3.461, 9.398, 6.193], [7.485, 8.05, 11.582], [7.291, 8.768, 8.735], [8.755, 1.414, 7.72], [8.598, 4.56, 13.636], [7.44, 5.422, 12.886], [7.8, 3.933, 10.271], [8.859, 1.368, 13.969], [3.132, 5.113, 12.322], [2.096, 7.242, 5.323], [6.136, 8.044, 7.845], [7.091, 1.838, 5.591], [4.152, 6.252, 11.736], [9.135, 4.276, 6.94], [0.604, 6.722, 5.811], [6.324, 7.329, 6.381], [3.176, 3.6, 8.575], [0.612, 1.827, 11.958], [0.904, 9.958, 13.031], [7.212, 2.43, 9.799], [7.843, 4.937, 8.958], [9.776, 2.42, 5.445], [7.416, 7.821, 9.994], [1.688, 8.324, 9.277], [1.421, 3.504, 6.61], [3.222, 7.095, 7.646], [9.269, 3.612, 10.878], [3.409, 7.758, 6.168], [8.639, 8.682, 7.776], [9.05, 4.473, 15.196], [4.869, 7.239, 5.659], [3.741, 8.701, 10.964], [10.0, 7.893, 5.546], [8.78, 8.806, 6.127], [1.984, 0.084, 10.592], [7.026, 10.352, 8.983], [6.939, 4.52, 11.532], [10.312, 2.393, 10.661], [1.693, 5.663, 12.713], [0.932, 3.073, 9.691], [5.224, 0.85, 6.999], [3.758, 9.966, 8.685], [10.643, 4.138, 15.243], [3.04, 3.974, 11.099], [0.204, 5.249, 5.19], [0.657, 6.54, 7.428], [2.792, 9.38, 9.864], [5.748, 2.313, 6.478], [9.425, 1.127, 10.097], [9.211, 7.807, 17.764], [6.891, 2.635, 19.914], [8.504, 2.648, 23.563], [6.74, 4.388, 17.812], [8.157, 6.068, 18.032], [5.659, 4.39, 19.494], [10.491, 7.985, 19.474], [6.27, 9.611, 19.728], [9.499, 2.649, 19.759], [3.254, 6.152, 23.557], [2.691, 6.322, 18.113], [10.946, 2.651, 23.506], [1.042, 7.386, 14.862], [8.506, 6.146, 23.558], [3.247, 9.652, 23.56], [10.9, 7.903, 21.549], [9.65, 7.9, 23.136], [6.499, 7.352, 17.537], [7.064, 9.648, 22.036], [1.466, 1.081, 17.84], [9.651, 0.897, 23.138], [4.367, 5.833, 19.084], [8.177, 4.394, 21.746], [3.724, 4.268, 13.561], [3.765, 8.189, 18.395], [4.398, 0.899, 23.136], [5.65, 0.898, 21.551], [8.179, 0.895, 21.75], [2.791, 2.563, 18.261], [5.65, 7.897, 21.549], [4.398, 7.901, 23.133], [4.4, 4.4, 23.137], [10.517, 0.876, 19.411], [9.521, 9.683, 19.717], [9.367, 4.314, 17.898], [1.814, 6.153, 22.03], [10.218, 8.186, 16.077], [6.851, 6.153, 19.867], [7.064, 6.147, 22.035], [8.178, 7.899, 21.748], [5.65, 4.398, 21.553], [10.901, 0.899, 21.55], [1.576, 9.65, 19.722], [10.947, 6.152, 23.503], [5.563, 7.762, 19.22], [1.266, 7.84, 17.739], [3.748, 2.613, 16.459], [2.928, 7.903, 21.742], [2.929, 0.902, 21.744], [3.909, 0.526, 18.409], [7.063, 2.645, 22.036], [8.154, 2.662, 18.155], [1.811, 9.652, 22.03], [9.518, 6.133, 19.622], [5.558, 0.99, 19.434], [10.942, 9.652, 23.505], [1.815, 2.651, 22.032], [3.253, 2.652, 23.562], [1.54, 2.616, 19.941], [3.634, 9.836, 15.997], [1.555, 6.191, 19.871], [6.435, 1.462, 17.715], [5.689, 9.648, 23.503], [9.651, 4.396, 23.133], [5.695, 2.648, 23.51], [5.696, 6.152, 23.509], [8.499, 9.648, 23.568], [2.929, 4.401, 21.746], [8.241, 3.032, 15.772], [10.716, 4.382, 19.452], [10.901, 4.397, 21.547], [2.435, 9.681, 17.78], [0.926, 9.798, 16.032], [1.779, 4.348, 18.039], [8.173, 6.748, 12.239], [1.735, 5.429, 14.756], [10.714, 1.688, 15.762], [9.356, 1.177, 17.678], [5.176, 4.496, 15.519], [4.952, 0.952, 16.24], [3.905, 8.146, 13.62], [3.144, 5.849, 16.223], [9.331, 9.99, 13.328], [8.632, 5.853, 15.952], [6.389, 8.146, 15.098], [6.312, 2.719, 14.022], [8.791, 8.785, 14.872], [4.36, 2.85, 19.451], [4.77, 2.441, 12.281], [2.336, 9.131, 14.457]]}, "run_times": ["melt and quench of 2 cells with the learned potential PET-MAD, 64 runs (162 atoms): 3,182 to 5,678 s each on 4 vCPUs (AMD EPYC, Intel Xeon).", "r²SCAN relaxation, 128 runs (162 atoms): 132 to 921 s each on 16 vCPUs (AMD EPYC, Intel Xeon).", "HSE06 single point, 4 runs (162 atoms): 503 to 770 s each on 16 vCPUs (AMD EPYC)."]}